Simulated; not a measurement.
{"formula": "La3Au3Bi4", "space_group": "I-43d", "property": "core-level shift in X-ray photoemission", "of": {"line": "Bi 4f", "reference": "bismuth, in space group 166"}, "method": {"name": "r²SCAN without spin–orbit coupling, with a core electron taken out of one atom in a supercell of 40 atoms, and the valence electrons relaxed (ΔSCF). Our own script subtracts the reference crystal's result", "program": "VASP 6.6.1, with our DFT code and pydefect 0.10.1 for a charged supercell's images", "known_error": "In our tests on 31 lines of mostly covalent crystals with a gap and no oxygen or halogen, it missed the measured shifts by 0.3 eV on average, usually too high, and by about 0.9 in diamond, AlN and ZnS, while in ionic oxides most shifts were about 1 eV too high."}, "notes": ["The hole leaves the supercell charged. The screening part includes a correction of +0.07 eV for its periodic images, with the electrons' permittivity of 28.4 that our DFT code gives in r²SCAN.", "Counted from the valence band's top, as the known error's measurements of such crystals are too, a shift tells as much of that top as of the atom's charge. Counted from the Fermi level, as most spectra are, the line would lie higher by up to that top's real distance from the conduction band. The top is r²SCAN's, whose error differs between kinds of state, so a small shift between two crystals with unlike tops may be the functional's.", "If the valence band's top is mainly of the p states of Bi, spin–orbit coupling would raise it, and the shift with it, by tenths of an eV.", "A positive shift is a higher binding energy than the reference's. The initial-state part is from the level's depth in the ground state, and the screening part is positive where the hole is screened less well than in the reference. Satellites, vibrations and surfaces are left out.", "The level's depth is from the crystal's own cell, and the screening part from two runs of the supercell with the same settings, with the hole and without. There the hole's atom is a species of its own, and the others may have softer PAW files.", "The reference was calculated at its measured structure.", "The remaining notes are on the crystal's structure and ground state.", "The ground state's band edges weren't searched for again with spin–orbit coupling, so its gap with that may be too wide. The ground state's two gaps alone don't show whether spin–orbit coupling has inverted the bands.", "Without spin–orbit coupling, the gap in r²SCAN+rVV10 of a compound of Pb, Bi or Po can be far wider than the real one, as it is in PbTe and Bi₂Te₃.", "With spin–orbit coupling a gap in r²SCAN+rVV10 is usually too narrow, unless the bands are inverted, so it needn't be nearer the real one than the gap without."], "caution": "Some of these results are doubtful; see the notes after them.", "values": {"binding_energy_from_the_valence_band_top_eV": 156.28, "binding_energy_shift_eV": -0.72, "initial_state_part_eV": -0.65, "screening_part_eV": -0.07, "counted_from": "the valence band's top", "reference_counted_from": "the Fermi level"}, "structure": {"cell": {"a": 10.334}, "sites": [["La", "12a", 0.375, 0, 0.25], ["Au", "12b", 0.875, 0, 0.25], ["Bi", "16c", 0.0874, 0.0874, 0.0874]], "relaxed_in": "r²SCAN+rVV10", "starting_structure": "a calculated one from the Materials Project"}, "ground_state": {"method": "r²SCAN+rVV10", "program": "our DFT code", "energy_above_hull_meV_per_atom": 0, "magnetic_order": "none"}, "notes_on_the_results": {"notes": ["In the supercell of the reference, bismuth, the hole raises the Fermi level by 0.3 eV, so these energies may all be too low by up to that much."]}, "run_times": {"this_property": ["Our DFT code, r²SCAN DFPT permittivity and Born charges with their ground state (20 atoms, 4×4×4 k-mesh, 6×6×6 k-mesh for the density and further k-points of its own for the field's response): 3.4 min on 16 vCPUs (AMD EPYC).", "pydefect, image-charge correction: 3 s on 4 vCPUs (AMD EPYC).", "Its runs, timed or not, include those on its reference."]}}